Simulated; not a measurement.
{"formula": "Ge3Si13", "space_group": "P1", "property": "band gap", "method": {"name": "HSE06, without phonons or spin–orbit coupling, but for the values that name the coupling", "program": "dft", "known_error": "In our tests on 150 semiconductors to which it gave 1 to 4 eV, HSE06 missed the measured gap by 0.3 eV on average, and was up to about 1 eV too narrow in ionic ones."}, "notes": ["HSE06's band edges were sought on its k-mesh, at points where the ground state's bands lie at or near their edges, and where its own levels pointed to a narrower gap. So a place that symmetry doesn't fix is usually taken from those bands, and is only rough.", "Coordinates of k are in the reciprocal axes of the conventional cell."], "values": {"band_gap_eV": 1.1, "gap_type": "indirect", "valence_top_at": "Γ", "conduction_bottom_at": "near k = (0.41, −0.17, 0.17)", "least_direct_gap_eV": 1.42, "least_direct_gap_at": "near k = (0.35, −0.2, 0.2)", "band_gap_with_spin_orbit_eV": 1.07}, "structure": {"cell": {"a": 6.714, "b": 10.254, "c": 10.255, "alpha": 81.78, "beta": 70.9, "gamma": 83.74}, "sites": [["Ge", "1a", 0, 0, 0], ["Ge", "1a", 0.0008, 0.3736, 0.8759], ["Ge", "1a", 0.3724, 0.6059, 0.046], ["Ge", "1a", 0.5001, 0.8155, 0.062], ["Ge", "1a", 0.8728, 0.6736, 0.3581], ["Ge", "1a", 0.8739, 0.5506, 0.7305], ["Si", "1a", 0.0004, 0.2499, 0.2506], ["Si", "1a", -0.0003, 0.8787, 0.3754], ["Si", "1a", 0.0002, 0.755, 0.7478], ["Si", "1a", 0.0025, 0.498, 0.4966], ["Si", "1a", 0.3723, 0.8614, 0.2995], ["Si", "1a", 0.3725, 0.7369, 0.6708], ["Si", "1a", 0.3736, 0.1109, 0.5464], ["Si", "1a", 0.3746, 0.2329, 0.1717], ["Si", "1a", 0.3747, 0.4839, 0.4215], ["Si", "1a", 0.378, 0.9884, 0.9176], ["Si", "1a", 0.3794, 0.3597, 0.7941], ["Si", "1a", 0.4931, 0.6882, 0.4384], ["Si", "1a", 0.4962, 0.5636, 0.8082], ["Si", "1a", 0.499, 0.0631, 0.3134], ["Si", "1a", 0.5004, 0.1896, 0.9363], ["Si", "1a", 0.5008, 0.3127, 0.5613], ["Si", "1a", 0.5001, 0.4338, 0.1894], ["Si", "1a", 0.5002, 0.9393, 0.6854], ["Si", "1a", 0.8718, 0.1713, 0.857], ["Si", "1a", 0.8725, 0.0487, 0.2369], ["Si", "1a", 0.8722, 0.4203, 0.1126], ["Si", "1a", 0.8739, 0.9249, 0.6084], ["Si", "1a", 0.8748, 0.2968, 0.4835], ["Si", "1a", 0.8776, 0.7947, 0.982], ["Si", "1a", 0.9948, 0.6234, 0.1228], ["Si", "1a", 0.9994, 0.1264, 0.6239]], "relaxed_in": "r²SCAN", "starting_structure": "a calculated one from the Open Quantum Materials Database"}, "ground_state": {"method": "r²SCAN", "program": "dft", "energy_above_hull_meV_per_atom": 5, "band_gap_eV": 0.75, "magnetic_order": "none"}, "notes_on_the_results": {"notes": ["The gap with spin–orbit coupling is HSE06's, less the 0.03 eV that the coupling takes from the gap in r²SCAN on this structure."]}, "run_times": {"this_property": ["HSE06 single point with band energies (32 atoms, 18 k-points, bands at 7 k-points): 59 s on 32 vCPUs (AMD EPYC).", "r²SCAN+SOC single point with band energies (32 atoms, 32 k-points, with a search for the band edges over many further k-points): 3.2 min on 16 vCPUs (AMD EPYC).", "Together these used 82 vCPU-minutes.", "Of these, the runs added for a study of the band edges with spin–orbit coupling (methods run: r²SCAN+SOC) used 51 vCPU-minutes.", "A calculation may also rest on runs that weren't added for it."]}}